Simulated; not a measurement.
{"formula": "NaLi2NpI6", "space_group": "R3", "property": "band gap", "method": {"name": "HSE06, without phonons or spin–orbit coupling", "program": "dft", "known_error": "We have no test on such magnets, and in our tests on four magnetic dioxides of actinides HSE06 missed the measured gap by 0.3 eV on average."}, "notes": ["The least direct gap is taken within one spin.", "Spin–orbit coupling, which is left out, splits a partly filled f shell, and may change this gap markedly.", "Coordinates of k are in the reciprocal axes of the conventional cell.", "The remaining notes are on the crystal's structure and ground state.", "A partly filled 5f shell has several states in r²SCAN, and a calculation can end in one that is up to 0.1 eV per atom above the lowest, with another gap and another ranking of the magnetic orders.", "The ground state's moments on neptunium are the spins alone, without the orbital moments that spin–orbit coupling brings. The real moments on neptunium, and their order, may be quite different, or they may vanish.", "r²SCAN puts the filled 5f levels of neptunium too high and the empty ones too low, so the real gap may be much wider than r²SCAN's, as it was by 1.5 to 2 eV in our tests of three dioxides.", "r²SCAN+rVV10 can choose the wrong magnetic order, or give one to a crystal that really has none."], "caution": "The crystal's structure or ground state is in some doubt; see the notes after the results.", "structure": {"cell": {"a": 7.604, "c": 21.213}, "sites": [["Na", "3a", 0, 0, 0], ["Li", "3a", 0, 0, 0.1878], ["Li", "3a", 0, 0, 0.6894], ["Np", "3a", 0, 0, 0.5059], ["I", "9b", 0.0201, 0.3375, 0.7646], ["I", "9b", 0.0312, 0.6952, 0.266]], "relaxed_in": "r²SCAN+rVV10", "starting_structure": "a calculated one from the Alexandria database"}, "values": {"band_gap_eV": 3.49, "gap_type": "indirect", "valence_top_at": "Γ", "conduction_bottom_at": "zone-boundary point k = (0.5, 0, 0.5)", "least_direct_gap_eV": 3.54, "least_direct_gap_at": "Γ", "band_gap_with_spin_orbit_eV": null}, "ground_state": {"method": "r²SCAN+rVV10", "program": "dft", "energy_above_hull_meV_per_atom": 34, "band_gap_eV": 1.85, "band_gap_with_spin_orbit_eV": 1.78, "magnetic_order": "ferromagnetic", "kind_of_order_is_decided_in_this_method": false}, "notes_on_the_results": {"notes": ["Both edges belong to the majority spin.", "HSE06 with spin–orbit coupling isn't set up here for magnets. The change that the coupling makes in r²SCAN+rVV10 would leave a gap of 3.42 eV, but what it does to this partly filled shell there needn't hold in HSE06.", "The remaining notes are on the crystal's structure and ground state.", "The magnetic order is undecided, since the lowest states are too close to rank with confidence. The spins lie 7.6 Å or more apart and hardly couple, so they would be paramagnetic at all but the lowest temperatures.", "The gap depends on the order: in r²SCAN+rVV10 and on the same k-points, another state, with opposed spins and no net moment, has a gap that is 0.08 eV wider."]}, "run_times": {"this_property": ["HSE06 single point with band energies, 2 runs (10 atoms, 25 k-points, bands at 4 k-points, spin-polarised): 3.8 to 5.1 min each on 16 vCPUs (Intel Xeon).", "PBEsol+U single point, 2 runs (10 atoms, 2×2×2 k-mesh, spin-polarised): 15 to 94 s each on 4 vCPUs (Intel Xeon).", "PBEsol+U search for the lowest filling of the orbitals (10 atoms, 2×2×2 k-mesh, spin-polarised, light settings): 1.7 min on 4 vCPUs (Intel Xeon).", "Together these used 2.6 vCPU-hours."]}}